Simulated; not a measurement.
{"step": "a step that breaks O259–H261 and forms Si158–O259 and O197–H261, which the search gave in place of Si–O + H₂O → Si–OH + H–O", "site": "one of the stack's own Si–O bonds", "place": "0.7 Å into the amorphous SiO₂ from interface 1, Si(001) under SiO₂", "stack": "SiO₂ on Si(001)", "model": "The clean cell has 258 atoms and is 12.2 × 12.2 Å in the plane. It repeats 18 Å of Si and 12 Å of amorphous SiO₂, with no vacuum. In the plane the Si has r²SCAN's lattice constant (a = 5.444 Å). The film is one small, fully bonded network of about 2.3 g/cm³, which stands in for the glass. The channel's atoms with one, two and three bonds to O number 2, 6 and 2 at interface 1, and 4, 5 and 2 at interface 2. The cell is one of 48 networks that were annealed by switching bonds under a model of springs, with six H atoms on chosen sorts of site. The learned potential PET-MAD relaxed the lowest, and r²SCAN chose among eight for a low energy, a clean gap, a small field in the channel and a usual density. The cell was aged until 47 anneals and pushes with PET-MAD proposed nothing that r²SCAN put 0.01 eV lower. r²SCAN then relaxed its atoms and its period. A real interface has many local structures, and this is only one.", "method": "Plane-wave PAW DFT in our DFT code, with waves that fade out about a cutoff of 510 eV and end at 561, the one k-point (¼, ¼, ¼) and 0.01 eV of Gaussian smearing. A model of springs sketched routes for this step, with its possible partners and the sides from which they meet. PET-MAD and another learned potential followed those, and proposed 6 routes. The meta-GGA r²SCAN took a single point at each one's top, and relaxed the ends of each, with all atoms free in a fixed lattice. It ran a climbing-image nudged elastic band of five inner images on 1 of them. The screened hybrid HSE06 then relaxed that route's ends and band again. The values in the double range-separated hybrid HISS are single points on HSE06's structures. The values in r²SCAN+rVV10 and the GGA RPBE are single points on r²SCAN's structures. The periodic images of each stage's fitted dipole are removed by this study's own model of layered dielectrics. Every functional's start, top and end were solved with a search for lower electronic states. This is one step at one site of one model, and another mechanism can be lower. The energies have no vibrations, tunnelling or temperature.", "known_errors": "Against 10 measured activation energies of H₂'s reaction with dangling bonds and of the H's loss, with zero-point terms, HSE06 was 0.35 eV off on average (16% of their size). That missed our marks, but beat predicting no change between like cases. The others' mean misses were: HISS 0.36 eV (17%), r²SCAN 0.39 eV (18%). At the Si and Ge of a channel, its barriers counted from H₂ in the gas were on average 0.33 eV too low (21%), and its energies to free an H atom 0.48 eV too high (18%). Some of the measured barriers count from H₂ dissolved in the oxide, which could move that first error by 0.1 eV (6%) either way. Those are all in Si, SiGe, SiC or SiO₂, and no other material's, passivant's or step's energy was checked. In 162 cases drawn at random, a wider search from another seed found a top over 0.1 eV lower in r²SCAN for 11, by up to 1.05 eV (65% of its barrier). In 124 cases, VASP's r²SCAN barrier on the same structures differed by 0.01 eV on average (0.9%).", "notes": ["The path was begun for the named step, so a more direct one between these ends can be much lower.", "In HSE06 and r²SCAN the step between the relaxed ends differs from its name, as Si158–O197 is bonded at both ends.", "In r²SCAN another route's start, with the reactants placed otherwise, lies 0.63 eV under this one's, so the barrier from there is that much higher."], "conventions": "The reaction energy is the end's less the start's. Each is this route's own local minimum, with the reactants or the products side by side, and their lowest form can lie well under it. Atoms keep their numbers in the clean stack, but for added ones and the site's own H, which follow those, and z runs across the layers. Each near atom is given in one periodic image, so a bond may cross the cell's edge. An IAO charge is an atom's charge in our DFT code's intrinsic atomic orbitals.", "bonds_in_HSE06": {"broken": ["O259–H261"], "formed": ["Si158–O259", "O197–H261"]}, "barrier_eV": {"HSE06": 1.08, "HISS": 1.21, "r²SCAN": 1.12, "r²SCAN+rVV10": 1.12, "RPBE": 0.97}, "reverse_barrier_eV": {"HSE06": 0.35, "HISS": 0.38, "r²SCAN": 0.36, "r²SCAN+rVV10": 0.36, "RPBE": 0.43}, "reaction_energy_eV": {"HSE06": 0.73, "HISS": 0.83, "r²SCAN": 0.77, "r²SCAN+rVV10": 0.76, "RPBE": 0.54}, "eV over the neutral site alone and H₂O in the gas": {"start": {"HSE06": 0.44, "HISS": 0.36, "r²SCAN": 0.17, "r²SCAN+rVV10": -0.05, "RPBE": 0.97}, "top": {"HSE06": 1.52, "HISS": 1.57, "r²SCAN": 1.3, "r²SCAN+rVV10": 1.08, "RPBE": 1.94}, "end": {"HSE06": 1.17, "HISS": 1.19, "r²SCAN": 0.94, "r²SCAN+rVV10": 0.71, "RPBE": 1.51}}, "agreement_of_the_functionals": {"spread_of_the_barrier": "0.24 eV, or 22% of HSE06's barrier", "all_give_the_reaction_energy_one_sign": true}, "paths": {"HSE06": {"distance_along_it_angstrom": [0.0, 0.1, 1.47, 2.24, 2.87, 3.26, 4.22], "uncorrected_energy_eV": [0.0, 0.0, 0.27, 1.08, 0.92, 0.84, 0.73], "lengths_angstrom": {"Si158–O197": [1.61, 1.61, 1.65, 1.78, 1.86, 1.9, 1.98], "Si158–O259": [2.42, 2.43, 2.1, 1.8, 1.69, 1.67, 1.65], "O197–H261": [2.6, 2.57, 1.83, 1.1, 0.98, 0.97, 0.97], "O259–H261": [0.96, 0.96, 0.97, 1.34, 1.9, 1.93, 2.19]}}, "r²SCAN": {"distance_along_it_angstrom": [0.0, 0.74, 1.6, 2.26, 2.94, 3.52, 4.29], "uncorrected_energy_eV": [0.0, 0.08, 0.39, 1.12, 0.95, 0.83, 0.77], "lengths_angstrom": {"Si158–O197": [1.61, 1.62, 1.66, 1.78, 1.87, 1.92, 1.99], "Si158–O259": [2.56, 2.39, 2.07, 1.81, 1.69, 1.67, 1.66], "O197–H261": [2.54, 2.19, 1.74, 1.1, 0.98, 0.97, 0.97], "O259–H261": [0.96, 0.96, 0.98, 1.36, 1.91, 2.0, 2.19]}}}, "hydrogen's_vibrations_in_r²SCAN": {"moving_atoms_with_all_others_held": ["H261"], "harmonic_modes_per_cm": {"start": [517, 1118, 3738], "top": ["433i", 1190, 2080], "end": [631, 1044, 3613]}, "zero_point_energy_to_add_eV": {"barrier": {"H": -0.13, "D": -0.092}, "reverse_barrier": {"H": -0.125, "D": -0.089}, "reaction_energy": {"H": -0.005, "D": -0.004}}}, "rates": {"about": "Estimates as (kT/h) exp(−barrier/kT), with any zero-point term above, and with no entropy or tunnelling. They are for atoms that already lie as at that end, so the supply of a reactant isn't in them. A barrier under 0.15 eV has none, nor has a path with no top between its ends, or an end that is held or that lies over a dip. The isotope ratio is from the harmonic partition functions of the modes above. An error of 0.1 eV is a factor of 18 at 125 °C, and of 6 at 400 °C.", "forward at 125 °C": {"log10_per_second": {"HSE06": 0.9, "HISS": -0.8, "r²SCAN": 0.4, "r²SCAN+rVV10": 0.4, "RPBE": 2.3}, "spread_in_decades": 3.1, "rate_over_that_with_D_for_every_moving_H": 3.5}, "forward at 400 °C": {"log10_per_second": {"HSE06": 6.0, "HISS": 5.1, "r²SCAN": 5.7, "r²SCAN+rVV10": 5.7, "RPBE": 6.9}, "spread_in_decades": 1.8, "rate_over_that_with_D_for_every_moving_H": 2.3}, "reverse at 125 °C": {"log10_per_second": {"HSE06": 10.1, "HISS": 9.7, "r²SCAN": 9.9, "r²SCAN+rVV10": 9.9, "RPBE": 9.1}, "spread_in_decades": 1.0, "rate_over_that_with_D_for_every_moving_H": 3.3}, "reverse at 400 °C": {"log10_per_second": {"HSE06": 11.5, "HISS": 11.2, "r²SCAN": 11.4, "r²SCAN+rVV10": 11.4, "RPBE": 10.9}, "spread_in_decades": 0.6, "rate_over_that_with_D_for_every_moving_H": 2.2}}, "electrons_in_HSE06": {"gap of Si, eV": 1.13, "start": {"iao_charges": {"O259": -0.72, "H260": 0.39, "H261": 0.39, "Si158": 1.8, "O197": -0.9}}, "top": {"iao_charges": {"O259": -0.8, "H260": 0.4, "H261": 0.41, "Si158": 1.78, "O197": -0.8}}, "end": {"iao_charges": {"O259": -0.85, "H260": 0.4, "H261": 0.43, "Si158": 1.76, "O197": -0.75}}}, "ends_in_HSE06": {"start": [{"atom": "O259", "bonds_angstrom": {"H261": 0.958, "H260": 0.961}, "bond_angles_degrees": [105.0]}, {"atom": "H260", "bonds_angstrom": {"O259": 0.961}}, {"atom": "H261", "bonds_angstrom": {"O259": 0.958}}, {"atom": "Si158", "bonds_angstrom": {"O225": 1.601, "O197": 1.613, "O238": 1.619, "O189": 1.643}, "bond_angles_degrees": [99.4, 100.4, 105.9, 113.2, 116.8, 117.6]}, {"atom": "O197", "bonds_angstrom": {"Si158": 1.613, "Si130": 1.623}, "bond_angles_degrees": [133.9]}], "end": [{"atom": "O259", "bonds_angstrom": {"H260": 0.958, "Si158": 1.652}, "bond_angles_degrees": [115.7]}, {"atom": "H260", "bonds_angstrom": {"O259": 0.958}}, {"atom": "H261", "bonds_angstrom": {"O197": 0.966}}, {"atom": "Si158", "bonds_angstrom": {"O225": 1.62, "O259": 1.652, "O238": 1.663, "O189": 1.67, "O197": 1.982}}, {"atom": "O197", "bonds_angstrom": {"H261": 0.966, "Si130": 1.712, "Si158": 1.982}, "bond_angles_degrees": [106.7, 106.8, 111.3]}]}, "near_atoms_in_HSE06_angstrom": {"start": {"H261": [-0.6, -0.26, 1.59], "O197": [0.58, -0.37, -0.72], "O259": [-0.87, -1.12, 1.29], "H260": [-1.57, -0.96, 0.65], "Si158": [0.92, -1.85, -0.17], "Si130": [0.53, 0.29, -2.21], "O181": [0.02, 1.78, -1.81], "O225": [1.78, -1.82, 1.19], "O195": [-2.84, -0.55, -1.04], "O238": [-0.22, -2.98, -0.29], "O189": [1.96, -2.34, -1.34], "O255": [-2.97, 0.75, 1.18], "O243": [0.8, -0.32, 3.15], "Si165": [2.05, -1.19, 2.64], "Si172": [-3.72, 0.56, -0.24], "O230": [-1.43, 0.89, 3.39], "Si120": [-1.03, -0.74, -3.62], "Si159": [-2.61, 1.57, 2.53], "Si126": [-2.78, -1.56, -2.35], "Si152": [-0.28, 0.15, 4.23], "O203": [-2.3, -3.52, 1.33], "Si153": [-1.06, -4.12, 0.5], "O202": [-2.46, -3.1, -1.9], "Si111": [2.5, 0.4, -3.5], "O183": [4.51, 0.26, -0.9], "Si121": [2.14, -3.78, -2.06], "Si122": [4.27, 1.2, -2.23], "O245": [-2.88, -2.33, 3.71], "Si156": [-3.39, -3.21, 2.45], "O196": [2.52, -4.82, -0.85]}, "top, those over 0.1 Å from the start": {"H261": [0.0, 0.0, 0.0], "O197": [0.82, -0.15, -0.72], "O259": [-0.5, -0.91, 0.85], "H260": [-1.4, -1.18, 0.67], "Si158": [0.8, -1.8, -0.04], "Si130": [0.61, 0.36, -2.3], "O238": [-0.19, -3.1, -0.26], "O189": [1.77, -2.23, -1.36], "O243": [0.81, -0.47, 3.21], "O203": [-2.27, -3.41, 1.34], "Si121": [2.07, -3.69, -2.0], "O196": [2.52, -4.7, -0.79]}, "end, those over 0.1 Å from the start": {"H261": [0.95, 0.62, -0.08], "O197": [1.35, -0.01, -0.69], "O259": [-0.59, -0.91, 0.17], "H260": [-1.36, -1.4, 0.46], "Si158": [0.76, -1.81, -0.12], "Si130": [0.75, 0.37, -2.25], "O195": [-3.02, -0.49, -1.15], "O238": [0.0, -3.29, -0.11], "O189": [1.6, -2.18, -1.51], "O255": [-2.95, 0.65, 1.18], "O243": [0.63, -0.48, 3.07], "O230": [-1.57, 0.76, 3.49], "Si120": [-0.94, -0.73, -3.51], "Si152": [-0.33, 0.05, 4.22], "O203": [-2.25, -3.32, 1.29], "Si153": [-1.1, -4.21, 0.57], "Si111": [2.62, 0.49, -3.62], "Si121": [2.04, -3.67, -2.05], "O196": [2.56, -4.61, -0.81]}}, "run_times": ["r²SCAN relaxation in our DFT code (258 atoms): 66 s on 16 vCPUs (AMD EPYC).", "r²SCAN single point with a search for lower states in our DFT code, 4 runs (258 to 261 atoms): 119 to 251 s each on 16 vCPUs (AMD EPYC, Intel Xeon, Intel Xeon 6975P-C).", "sketches of the reaction's routes from a model of springs: 5 s on 2 vCPUs (AMD EPYC).", "searches for saddles and their ends with a learned potential, and not DFT (261 atoms): 88 s on one shared H100.", "r²SCAN single point in our DFT code, 6 runs (261 atoms): 43 to 65 s each on 16 vCPUs (AMD EPYC, Intel Xeon, Intel Xeon 6975P-C).", "r²SCAN relaxation of a reaction's end in our DFT code, 12 runs (261 atoms): 127 to 397 s each on 16 vCPUs (AMD EPYC, Intel Xeon, Intel Xeon 6975P-C, Intel Xeon Platinum 8259CL, Intel Xeon Platinum 8488C).", "search of the reaction's routes with the learned potential PET-MAD (261 atoms): 1,097 s on 16 vCPUs (Intel Xeon).", "r²SCAN elastic band in our DFT code (261 atoms): 1,145 s on 16 vCPUs (AMD EPYC).", "HSE06 relaxation in our DFT code (258 atoms): 20 s on one H100.", "HSE06 single point with a search for lower states in our DFT code (258 atoms): 34 s on one H200.", "HSE06 relaxation of a reaction's end in our DFT code, 2 runs (261 atoms): 280 to 554 s each on 16 vCPUs (AMD EPYC, Intel Xeon 6975P-C).", "HSE06 elastic band in our DFT code (261 atoms): 2,505 s on 32 vCPUs (AMD EPYC).", "HSE06 single point with a search for lower states in our DFT code, 3 runs (261 atoms): 622 to 915 s each on 32 vCPUs (AMD EPYC, Intel Xeon).", "HISS single point with a search for lower states in our DFT code, 3 runs (261 atoms): 667 to 1,949 s each on 32 vCPUs (AMD EPYC, Intel Xeon).", "HISS single point with a search for lower states in our DFT code (258 atoms): 60 s on one H200.", "RPBE single point with a search for lower states in our DFT code, 4 runs (258 to 261 atoms): 65 to 492 s each on 16 vCPUs (AMD EPYC, Intel Xeon).", "r²SCAN+rVV10 single point with a search for lower states in our DFT code, 4 runs (258 to 261 atoms): 100 to 175 s each on 16 vCPUs (AMD EPYC, Intel Xeon).", "r²SCAN displacements of hydrogen in our DFT code, 3 runs (261 atoms): 222 to 327 s each on 16 vCPUs (AMD EPYC, Intel Xeon)."]}